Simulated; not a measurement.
{"formula": "Cs2TeF6", "space_group": "P-3m1", "property": "effective masses", "method": {"name": "r²SCAN without spin–orbit coupling or phonons, as the bare bands' conductivity masses, averaged over each edge's carriers at 300 K", "program": "The DFT code and BoltzTraP2 26.3.1", "known_error": "We have no test on bands as narrow as its holes', whose masses depend strongly on the functional, and whose real carriers often hop as small polarons, while in our tests the electrons' masses of 12 semiconductors were 8% off HSE06's."}, "notes": ["A carrier's mass is the harmonic mean over directions.", "The distance to the next band is the least at one k-point, among the states within 0.1 eV of the edge.", "Spin–orbit coupling on its heavy atoms can change the masses markedly.", "Values are capped at 50 mₑ. A heavier mass is only rough, and the interpolation's noise can make it far too light.", "Coordinates of k are in the reciprocal axes of the conventional cell.", "The remaining notes are on the crystal's structure and ground state.", "The gap of a halide in r²SCAN is typically 25 to 35% too narrow, by our tests.", "With spin–orbit coupling a gap in r²SCAN is usually too narrow, so it needn't be nearer the real one than the gap without."], "caution": "The crystal's structure or ground state is in some doubt; see the notes after the results.", "structure": {"cell": {"a": 6.477, "c": 4.997}, "sites": [["Cs", "2d", "1/3", "2/3", 0.2983], ["Te", "1a", 0, 0, 0], ["F", "6i", 0.1568, 0.8432, 0.7757]], "relaxed_in": "r²SCAN", "starting_structure": "a calculated one, made by putting other elements into a structure from the Materials Project or the Crystallography Open Database and relaxing it with the learned potential PET-OMat"}, "values": {"electron_mass_mₑ": 2.4, "electron_masses_by_direction_mₑ": {"in the ab plane": 1.7, "along c": 16}, "electron_density_of_states_mass_mₑ": 4.1, "effective_density_of_conduction_states_at_300_K_per_cm3": 2.1e+20, "conduction_bottom_at": "near k = (0, 0, 0.33)", "distance_to_the_next_conduction_band_eV": 0.74, "hole_mass_mₑ": 13, "hole_masses_by_direction_mₑ": {"in the ab plane": 9.5, "along c": "over 50"}, "hole_density_of_states_mass_mₑ": 22, "effective_density_of_valence_states_at_300_K_per_cm3": 2.5e+21, "valence_top_at": "K", "distance_to_the_next_valence_band_eV": 2.71}, "ground_state": {"method": "r²SCAN", "program": "dft", "energy_above_hull_meV_per_atom": 36, "magnetic_order": "none"}, "notes_on_the_results": {"notes": ["Holes, whose edge lies at K: 9.54 mₑ in the ab plane and 76 along c, with a harmonic mean of 13.5. Their density-of-states mass, with all bands and valleys, is 21.6 mₑ. At the edge's own wavevector, the next band lies 2.88 eV lower. Among the states within 0.1 eV of the edge, that vertical distance falls to about 2.71 eV.", "The remaining notes are on the crystal's structure and ground state.", "The crystal lies 36 meV per atom above another structure of this formula, one from our own calculations in space group P31c."]}, "run_times": {"this_property": ["r²SCAN single point with band energies, 2 runs (9 atoms, 60 k-points): 6 s (bands at 1 k-point) and 15 s (bands at 53 k-points) on 4 vCPUs (Intel Xeon).", "r²SCAN single point with band energies, 3 runs (9 atoms, 60 k-points): from 5 s (bands at 158 k-points) to 7 s (bands at 320 k-points) on 16 vCPUs, summing to 18 s.", "BoltzTraP2, band interpolation and Boltzmann transport (9 atoms, 2 bands, 171 irreducible k-points): 3 s on 4 vCPUs (Intel Xeon).", "Together these used 6.4 vCPU-minutes."]}}